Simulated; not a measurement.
{"material": "amorphous SiO₂/largely crystalline HfO₂ with an oxide layer of 50% Eu and 50% Nb", "family": "dipole layers between amorphous silica and largely crystalline hafnia", "design": {"dopant": "Eu", "codopant": "Nb", "share": 50}, "added_cations_1e14_per_cm2": {"Eu": 3.63, "Nb": 3.63}, "method": "Learned potentials made this structure. NEP89 quenched the two films, and PET-MAD relaxed them, and then, with every mass set to 25 u, melted the middle of the stack at 5000 K, held it at 3200 K for 4.5 ps, cooled it to 1400 K in 9 ps and then to 100 K, and relaxed it. r²SCAN in VASP at 420 eV (PAW, Γ point, dipole correction) then relaxed it for up to 12 steps, towards 0.12 eV/Å. Atoms tagged 0 stayed where the potentials put them, and those tagged 2 moved as one body. A threshold shift is the vacuum step of a blank, which is the same stack with a layer of HfO₂, less this stack's. The learned potential is poor for open 4f shells, so it melted Y in place of Eu, and only the DFT relaxation tells the two apart. There Eu is trivalent, with its 4f electrons held in the core, so their levels are left out of the gap. Our DFT code has no PAW file of Eu, Gd or Yb with 4f in the core, so VASP calculated these cells. The undoped ones are our DFT code's.", "check_against_measurements": {"summary": "This method missed its check against measured shifts twice. At first, against the stack with no layer, only three of La, Al, Y, Mg and Sc had the right sign, where four were asked. The blank was brought in after that, and Ti, Ta, Sr and three lanthanides were tried, the last with Y standing in for them in the melt. Differences between layers were then 0.32 V off (root mean square), where 0.25 was allowed and predicting no change gives 0.44. Against the blank, ten of the 11 shifts were too negative, and two of the three measured as positive weren't reproduced. The most negative shift was about twice the largest reported for it, and for the four new elements with negative measured shifts, differences were no better than predicting none. So the check supports a large change's direction, and not its size. Most measured doses are unknown, and two values are inferred from abstracts. The other elements, and the gap, thickness and energy, are unchecked.", "properties": {"threshold shift": {"bar": "missed, with differences between layers 0.32 V off, where 0.25 was allowed and predicting no change gives 0.44, and two of three measured positive shifts not reproduced", "least_change_taken_as_resolved": "0.75 V"}}}, "limits": "There is no silicon channel, gate metal or fixed charge, and the layer was put at the interface by hand. The potentials have no explicit long-range electrostatics. PET-MAD's energies favour large dipoles more than r²SCAN's do, so it probably exaggerates differences between layers. The slab's free faces can set its gap. The melt's height is fixed by an assumed volume for each oxide, which the added thickness mostly repeats.", "zero_of_the_shifts": "The blank only adds HfO₂ to HfO₂, which should shift nothing, yet its vacuum step lies 0.26 ± 0.05 V from that of the stack with no layer, for an unknown cause. So the zero of these shifts is unsure by about that much, and those from the blank were mostly more negative than the measured ones. This layer's mean shift is negative from the blank and positive from the stack with no layer, so the calculation doesn't show which way it moves a threshold.", "cells": 127, "threshold_shift_V": {"mean": -0.213, "standard_error": 0.067}, "added_thickness_angstrom": {"mean": 3.084, "standard_error": 0.021}, "slab_gap_r2SCAN_plus_HSE06_opening_eV": {"mean": 4.09, "standard_error": 0.052}, "energy_per_cation_from_crystalline_oxide_eV": {"mean": -0.191, "standard_error": 0.033}, "single_cells_shifts_V": [-0.13, -0.09, -0.59, -1.4, -1.5, 0.88, 1.72, -0.01, 0.93, 0.28, -0.44, 0.09, -0.02, -0.75, -0.72, -0.52, -2.24, -0.92, 0.11, -0.9, 0.09, 0.64, -0.76, 0.4, 0.45, -0.62, -1.84, -0.53, -0.44, -0.55, -0.55, -1.36, -0.43, 0.01, -0.15, 0.12, 0.48, -0.05, -1.37, -0.86, -0.56, -0.09, 0.59, -0.02, 1.07, 0.64, 0.82, 0.24, -0.01, -0.33, 0.26, -1.75, 0.69, -0.23, 0.47, -1.19, -0.75, -0.51, -0.21, -0.27, -0.13, 0.25, -0.33, -0.44, -1.3, 1.02, 0.2, -1.21, 0.01, -0.55, 1.78, 0.21, -0.56, 2.34, -0.63, 1.01, 0.93, -0.79, -0.26, -0.49, -0.02, -0.82, 0.35, 0.01, -0.04, -0.37, 0.2, -0.24, -0.34, -1.59, 0.04, 0.54, -0.55, -0.08, 0.78, -0.31, 1.28, -0.58, -0.74, -0.61, -1.01, -0.21, -0.09, -0.39, -0.68, -0.13, 0.67, 0.77, -1.11, -0.17, -1.64, -0.32, -0.29, 0.48, -0.34, -0.53, -1.25, -0.57, 0.07, -0.39, -0.09, -0.47, -1.97, -0.71, 0.1, 0.01, -0.06], "report": "Means over 127 cells, each ± its standard error. Learned potentials melted, quenched and relaxed them, and r²SCAN relaxed their middles further.\nLeft out: 1 because the gap was under 0.2 eV.\nThreshold shift from the blank: −0.21 ± 0.07 V. Single cells scatter by 0.75 V, with quartiles of −0.58, −0.23 and +0.16 V.\nThat is a dipole of −0.08 ± 0.02 D for each added cation, counted positive where the hafnia's side is positive.\nFrom the stack with no layer, the shift would be +0.05 ± 0.07 V. The check against measurements didn't settle which zero is better. The two zeros give opposite signs here.\nFormal ionic charges on the same atoms, with no electronic screening, would give +0.34 ± 0.32 V from the blank.\nNo measured shift was compared for Eu.\nNo measured shift was compared for Nb.\nEu: effective coordination number 5.4, with Eu–O bonds of 2.31 Å. Of its oxygens, 34% also bind Si and 52% Hf. Its depths have a standard deviation of 1.9 Å.\nNb: effective coordination number 4.7, with Nb–O bonds of 1.95 Å. Of its oxygens, 23% also bind Si and 54% Hf. Its depths have a standard deviation of 1.8 Å.\nAgainst the stack with no layer, Si–O–Si bridges change by −1.2 ± 0.2 a cell, and oxygens on just one Si by +2.4 ± 0.4. Against the blank, whose HfO₂ itself opens about two bridges, they change by +0.9 ± 0.2 and −1.7 ± 0.4.\nThickness added to the stack with no layer: +3.08 ± 0.02 Å. The melt was held 3.00 Å taller, by an assumed 41.4 Å³ for each added cation with its oxygen, so this thickness mostly repeats an input.\nGap of the whole slab: 4.09 ± 0.05 eV, against 5.09 in the blank. It is r²SCAN's mean of 3.04 eV, plus the 1.05 eV that HSE06 adds in 4 of the cells.\nIn r²SCAN the highest filled state lies 92% on O, with 25% in the two unmelted outer layers. In r²SCAN the lowest empty state lies 76% on Nb, 15% on O, 5% on Hf, with 2% in the two unmelted outer layers. A state's shares are of its weight inside VASP's PAW spheres, and another division would give other shares.\nEnergy to take in a cation from Eu₂O₃ (space group 206, relaxed in r²SCAN in VASP) and Nb₂O₅ (space group 15, relaxed in r²SCAN in VASP): −0.19 ± 0.03 eV. It includes what the fast quench leaves in the glass.\nThe learned potential is poor for open 4f shells, so it melted Y in place of Eu, and only the DFT relaxation tells the two apart. The undoped ones are our DFT code's.\nr²SCAN's root mean square force on the melted atoms was 0.45 eV/Å before it relaxed them. The largest force left in a cell has a median of 0.18 eV/Å, and is at most 3.66.", "run_times": ["melt and quench of 2 cells with the learned potential PET-MAD, 64 runs (168 atoms): 2,501 to 6,194 s each on 4 vCPUs (AMD EPYC, Intel Xeon).", "r²SCAN relaxation in VASP, 128 runs (168 atoms): 1,434 to 18,487 s each on 16 vCPUs (AMD EPYC, Intel Xeon).", "HSE06 single point in VASP, 4 runs (168 atoms): 1,682 to 2,807 s each on 16 vCPUs (AMD EPYC, Intel Xeon)."]}